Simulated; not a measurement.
{"formula": "Ba3PdZn3", "space_group": "C2/m", "property": "orbital make-up of the electronic states", "method": {"name": "r²SCAN, with Löwdin's projections of the states", "program": "our DFT code", "known_error": "In our tests on 61 crystals, our DFT code and VASP agreed within 0.05 eV on a centre and 1 point on a share nine times in ten, but another choice of orbitals often changes a share by 10 to 60% of itself, and typically moves a centre by 0.1 eV, or by 0.3 for an early metal's d and 0.7 for a metal's p."}, "notes": ["Our DFT code projects the states on free atoms' orbitals, made orthogonal by Löwdin's method, and our own script averages over energy, so counts and shares are approximate.", "A shell's centre is the mean energy of the middle 80% of its filled states, over all its element's atoms, and its marks are the means around their 10% and 90% points. Its count includes its share of the bonds, so a formally empty shell has one too.", "In our tests against measurement (in arXiv:1505.05245 and arXiv:2007.11150), r²SCAN put the d states of Zn and Cd 1.6 to 3.2 eV too high.", "Energies are from the Fermi level, and states are counted down to −12 eV, or −17 for Ba 5p and Zn 3d. A shell may have gaps between its marks, so its centre is a mean and needn't be a level. Weight in a distant band can pull a mark far out, and the centre too.", "Densities of states are of both spins, and are converged to about 5%, except beside narrow peaks and in dips. Those at the Fermi level are averaged over about 0.1 eV, so beside a steep edge they take in its tail.", "The rest of the states lies in shells that aren't named, such as most elements' outer s, or in no orbital, as between the atoms. Most metals' empty p shells aren't projected on, so their neighbours' counts and shares take in part of that weight.", "The empty d shell of Ba is projected on for the shares, and not for the counts.", "The d shell of Ba is wide enough to take in part of the neighbours' states, so its weight at the Fermi level can be too high.", "These states are calculated without spin–orbit coupling, which would split Ba 5p."], "structure": {"cell": {"a": 12.022, "b": 4.519, "c": 16.664, "beta": 107.68}, "sites": [["Ba", "4i", 0.018, 0, 0.3937], ["Ba", "4i", 0.106, 0, 0.9202], ["Ba", "4i", 0.246, 0, 0.2416], ["Pd", "4i", 0.2779, 0, 0.6128], ["Zn", "4i", 0.308, 0, 0.4621], ["Zn", "4i", 0.4054, 0, 0.919], ["Zn", "4i", 0.4511, 0, 0.7591]], "relaxed_in": "r²SCAN", "starting_structure": "a calculated one from the Alexandria database"}, "values": {"filled_shells": {"Ba 5p": {"electrons_per_atom": 6.0, "centre_eV": -14.24, "lower_mark_eV": -14.5, "upper_mark_eV": -14.0}, "Pd 4d": {"electrons_per_atom": 9.7, "centre_eV": -2.95, "lower_mark_eV": -3.9, "upper_mark_eV": -2.4}, "Zn 3d": {"electrons_per_atom": 10.0, "centre_eV": -7.36, "lower_mark_eV": -7.5, "upper_mark_eV": -7.2}}, "states_at_the_fermi_level_per_eV_per_atom": 0.62, "mean_states_per_eV_per_atom_in_ranges_from_the_fermi_level": {"−1.5 to 0 eV": 0.5, "−0.3 to 0 eV": 0.56, "0 to 0.3 eV": 0.74, "0 to 1.5 eV": 0.97}, "shares_at_the_fermi_level_percent": {"Ba 5d": 62, "Pd 4d": 2, "the rest": 36}, "states_at_the_fermi_level_per_eV_per_atom_of_its_element": {"Ba 5d": 0.9, "Pd 4d": 0.11, "Zn 3d": 0.005}}, "ground_state": {"method": "r²SCAN", "program": "our DFT code", "energy_above_hull_meV_per_atom": 38, "magnetic_order": "none"}, "notes_on_the_results": {"notes": ["Within 1.5 eV of the Fermi level the density of states, per eV and atom and averaged over about 0.1 eV, is highest (1.39) at +1.05 eV. Within 1.5 eV of the Fermi level it is lowest (0.24) at the lower end of that range."]}, "run_times": {"this_property": ["Our DFT code, r²SCAN single point with density of states, 2 runs (14 atoms, 9×9×9 k-mesh, 16×16×16 k-mesh for the density of states): 5.1 to 5.3 min each on 16 vCPUs (AMD EPYC).", "Of these, the runs added for the analysis of the shells (methods run: r²SCAN) used 82 vCPU-minutes.", "Of these, the runs added for the analysis of the Fermi level (methods run: r²SCAN) used 85 vCPU-minutes.", "A calculation may also rest on runs that weren't added for it."]}}